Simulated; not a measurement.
{"formula": "Sc2Ru12P7", "space_group": "P-6", "property": "Bader charges", "method": {"name": "r²SCAN, with Bader's analysis of the density", "program": "our DFT code", "known_error": "In our tests on over 100 crystals, our DFT code's and VASP's mean charges of an element differed by 0.01 e in the median, and by about 0.3 e at most, in perchlorates, where our DFT code's match a calculation with all the electrons."}, "notes": ["Sites are numbered by element in the order of the structure's list, and are given only where an element's atoms differ by 0.05 e or more.", "A Bader charge is not an oxidation state: in a salt it's usually smaller, and in an alloy it also counts how the atoms share the space.", "Our own script averages the atoms' charges, and gives any maximum of the density on a bond between two like atoms of a non-metal or metalloid to those atoms.", "Electrons between the atoms, as in an electride, count as an atom's unless the density has a maximum there."], "values": {"mean_charges_e": {"Sc": 1.67, "Ru": -0.08, "P": -0.33}, "charges_of_unlike_sites_e": {"Ru1": -0.18, "Ru2": -0.08, "Ru3": -0.22, "Ru4": 0.14, "P1": -0.1, "P2": -0.35, "P3": -0.4}, "mean_basin_volumes_Å3": {"Sc": 10.8, "Ru": 14.7, "P": 13.2}}, "structure": {"cell": {"a": 9.29, "c": 3.889}, "sites": [["Sc", "1a", 0, 0, 0], ["Sc", "1d", "1/3", "2/3", 0.5], ["Ru", "3j", 0.0933, 0.4016, 0], ["Ru", "3j", 0.3927, 0.2241, 0], ["Ru", "3k", 0.0594, 0.7791, 0.5], ["Ru", "3k", 0.5445, 0.1254, 0.5], ["P", "1e", "2/3", "1/3", 0], ["P", "3j", 0.0941, 0.643, 0], ["P", "3k", 0.2642, 0.0511, 0.5]], "relaxed_in": "r²SCAN", "starting_structure": "a calculated one from the Materials Project"}, "ground_state": {"method": "r²SCAN", "program": "our DFT code", "energy_above_hull_meV_per_atom": 0, "magnetic_order": "none"}, "run_times": {"this_property": ["Our DFT code, r²SCAN single point with Bader charges (21 atoms, 351 k-points): 28 s on 16 vCPUs (AMD EPYC)."]}}